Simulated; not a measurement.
{"formula": "La2YInO6", "space_group": "P2_1/c", "property": "elastic stiffness", "method": {"name": "r²SCAN, from the stresses under strains of about 1% with the atoms relaxed, at 0 K", "program": "dft", "known_error": "In our tests of r²SCAN on semiconductors and insulators without moments, the bulk modulus was typically 6% from the measured one (167 crystals), and the shear modulus 4%, mostly too high (57)."}, "notes": ["The constants are the independent ones, in Voigt's notation, with x along a and y in the plane of a and b.", "The first three moduli are a polycrystal's, as Hill's means of Reuss's and Voigt's bounds, and they give the sound speeds and the Debye temperature. The hydrostatic bulk modulus is a single crystal's, in the limit of zero pressure. The minimum conductivity is Cahill's estimate of what vibrations alone would carry in the same solid fully disordered, at high temperature, and isn't the crystal's.", "An elastically stable crystal can still have unstable vibrations.", "The remaining notes are on the crystal's structure and ground state.", "The gap in r²SCAN is typically 20 to 30% too narrow, by our tests."], "structure": {"cell": {"a": 5.806, "b": 6.017, "c": 10.169, "beta": 124.36}, "sites": [["La", "4e", 0.2668, 0.0516, 0.7508], ["Y", "2a", 0, 0, 0], ["In", "2d", 0.5, 0, 0.5], ["O", "4e", 0.1321, 0.0521, 0.254], ["O", "4e", 0.2645, 0.6943, 0.0646], ["O", "4e", 0.3742, 0.1995, 0.0643]], "relaxed_in": "r²SCAN", "starting_structure": "a calculated one from the Alexandria database"}, "values": {"bulk_modulus_GPa": 151, "shear_modulus_GPa": 62.9, "young_modulus_GPa": 166, "poisson_ratio": 0.32, "elastically_stable": true, "elastic_constants_GPa": {"C11": 243, "C12": 123, "C13": 107, "C22": 252, "C23": 109, "C33": 202, "C44": 74.4, "C55": 61.4, "C66": 62.2, "C15": -0.4, "C25": 5.5, "C35": -8.4, "C46": 4.4}, "density_g_per_cm3": 6.54, "hydrostatic_bulk_modulus_GPa": 150, "bulk_modulus_bounds_GPa": [150, 153], "shear_modulus_bounds_GPa": [62.3, 63.5], "universal_anisotropy_index": 0.11, "bulk_over_shear_modulus": 2.41, "young_moduli_along_x_y_z_GPa": [165, 169, 138], "linear_compressibilities_along_x_y_z_per_TPa": [1.92, 1.71, 3.03], "longitudinal_sound_speed_km_per_s": 6.0, "transverse_sound_speed_km_per_s": 3.1, "mean_sound_speed_km_per_s": 3.47, "debye_temperature_K": 422, "minimum_lattice_thermal_conductivity_W_per_m_K": 1.1}, "ground_state": {"method": "r²SCAN", "program": "dft", "energy_above_hull_meV_per_atom": 13, "magnetic_order": "none"}, "run_times": {"this_property": ["r²SCAN relaxation in a fixed cell for the elastic constants, 9 runs (20 atoms, 72 k-points): from 16 s (4 steps) to 30 s (5 steps) on 16 vCPUs (AMD EPYC), summing to 3.3 min."]}}